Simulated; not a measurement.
{"formula": "Ti6P2O", "space_group": "C2/m", "property": "orbital make-up of the electronic states", "method": {"name": "r²SCAN, with Löwdin's projections of the states", "program": "our DFT code", "known_error": "In our tests on 61 crystals, our DFT code and VASP agreed within 0.05 eV on a centre and 1 point on a share nine times in ten, but another choice of orbitals often changes a share by 10 to 60% of itself, and typically moves a centre by 0.1 eV, or by 0.3 for an early metal's d and 0.7 for a metal's p."}, "notes": ["Our DFT code projects the states on free atoms' orbitals, made orthogonal by Löwdin's method, and our own script averages over energy, so counts and shares are approximate.", "A shell's centre is the mean energy of the middle 80% of its filled states, over all its element's atoms, and its marks are the means around their 10% and 90% points. Its count includes its share of the bonds, so a formally empty shell has one too.", "What a shell has below the lowest energy that is counted, as in the 2s bands of N, O and F, is left out, so its count can be short.", "Energies are from the Fermi level, and states are counted down to −12 eV. A shell may have gaps between its marks, so its centre is a mean and needn't be a level. Weight in a distant band can pull a mark far out, and the centre too.", "Densities of states are of both spins, and are converged to about 5%, except beside narrow peaks and in dips. Those at the Fermi level are averaged over about 0.1 eV, so beside a steep edge they take in its tail.", "The rest of the states lies in shells that aren't named, such as most elements' outer s, or in no orbital, as between the atoms. Most metals' empty p shells aren't projected on, so their neighbours' counts and shares take in part of that weight."], "structure": {"cell": {"a": 9.836, "b": 3.282, "c": 7.684, "beta": 91.19}, "sites": [["Ti", "4i", 0.0554, 0, 0.7404], ["Ti", "4i", 0.3602, 0, 0.5562], ["Ti", "4i", 0.3626, 0, 0.9527], ["P", "4i", 0.2495, 0, 0.2512], ["O", "2a", 0, 0, 0]], "relaxed_in": "r²SCAN", "starting_structure": "a calculated one from the Materials Project"}, "values": {"filled_shells": {"Ti 3d": {"electrons_per_atom": 3.0, "centre_eV": -1.78, "lower_mark_eV": -5.7, "upper_mark_eV": -0.3}, "P 3p": {"electrons_per_atom": 3.8, "centre_eV": -4.48, "lower_mark_eV": -5.9, "upper_mark_eV": -2.6}, "O 2p": {"electrons_per_atom": 4.9, "centre_eV": -7.49, "lower_mark_eV": -7.9, "upper_mark_eV": -5.9}}, "states_at_the_fermi_level_per_eV_per_atom": 0.57, "mean_states_per_eV_per_atom_in_ranges_from_the_fermi_level": {"−1.5 to 0 eV": 0.8, "−0.3 to 0 eV": 0.62, "0 to 0.3 eV": 0.61, "0 to 1.5 eV": 0.77}, "shares_at_the_fermi_level_percent": {"Ti 3d": 91, "P 3p": 2, "O 2p": 1, "the rest": 6}, "states_at_the_fermi_level_per_eV_per_atom_of_its_element": {"Ti 3d": 0.78, "P 3p": 0.04, "O 2p": 0.048}}, "ground_state": {"method": "r²SCAN", "program": "our DFT code", "energy_above_hull_meV_per_atom": 17, "magnetic_order": "none"}, "notes_on_the_results": {"notes": ["Within 1.5 eV of the Fermi level the density of states, per eV and atom and averaged over about 0.1 eV, is highest (1.05) at −1.20 eV. It stays above half of that from −2.08 to +0.33 eV, which reaches beyond those 1.5 eV. Within 1.5 eV of the Fermi level it is lowest (0.48) at +0.40 eV."]}, "run_times": {"this_property": ["Our DFT code, r²SCAN single point with density of states (9 atoms, 605 k-points, 3,969-point k-mesh for the density of states): 41 s on 16 vCPUs (AMD EPYC)."]}}